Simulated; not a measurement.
{"formula": "MgHfZn2", "space_group": "P4/mmm", "property": "Bader charges", "method": {"name": "r²SCAN, with Bader's analysis of the density", "program": "our DFT code", "known_error": "In our tests on over 100 crystals, our DFT code's and VASP's mean charges of an element differed by 0.01 e in the median, and by about 0.3 e at most, in perchlorates, where our DFT code's match a calculation with all the electrons."}, "notes": ["A Bader charge is not an oxidation state: in a salt it's usually smaller, and in an alloy it also counts how the atoms share the space.", "Our own script averages the atoms' charges, and gives any maximum of the density on a bond between two like atoms of a non-metal or metalloid to those atoms.", "Electrons between the atoms, as in an electride, count as an atom's unless the density has a maximum there.", "The values leave out spin–orbit coupling."], "values": {"mean_charges_e": {"Mg": 1.53, "Hf": 1.0, "Zn": -1.27}, "mean_basin_volumes_Å3": {"Mg": 6.3, "Hf": 16.8, "Zn": 23.2}}, "structure": {"cell": {"a": 3.098, "c": 7.241}, "sites": [["Mg", "1a", 0, 0, 0], ["Hf", "1b", 0, 0, 0.5], ["Zn", "2h", 0.5, 0.5, 0.2438]], "relaxed_in": "r²SCAN", "starting_structure": "a calculated one from the Alexandria database"}, "ground_state": {"method": "r²SCAN", "program": "our DFT code", "energy_above_hull_meV_per_atom": 50, "magnetic_order": "none"}, "run_times": {"this_property": ["Our DFT code, r²SCAN single point with Bader charges (4 atoms, 2,904 k-points): 17 s on 4 vCPUs (AMD EPYC)."]}}